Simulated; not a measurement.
{"reaction": "[RuF(OH)(H₂O)₄]²⁺ + e⁻ ⇌ [RuF(OH)(H₂O)₄]⁺", "what": "Reduction of Ru(IV) with 1 × fluoride, at a net charge of +2, to Ru(III), with no proton", "ligand": {"name": "fluoride", "as_a_neutral_molecule": "HF", "SMILES_without_its_movable_protons,_and_with_its_donors_numbered": "[F-:1]"}, "about": "An equilibrium in water at 25 °C and infinite dilution, of the sort that decides what wet etches, cleans and polishes dissolve and keep in solution. A complex here has one central atom, and is given in its lowest form found, with whatever number of bound waters that has. Ions and ligands are crossed to fill series, so many of these species would really precipitate, polymerise or react further, or form too slowly to be seen, and none of that is considered.", "series": ["Reduction of M(IV) with 1 × fluoride, at a net charge of +2, to M(III), with no proton", "Reduction of Ru(IV) with 1 × L, at a net charge of +2, to Ru(III), with no proton", "Reduction of Ru(IV) with n × fluoride, at a net charge of +2, to Ru(III), with no proton", "Reduction of Ru(IV) with 1 × fluoride, at a net charge of q, to Ru(III), with no proton"], "method": {"solvent": "There are two models of the water, both inside a continuum. The fuller one gives each solute 12 explicit outer waters, beyond any that are bound to its centre. The other has no outer waters. The continuum has no hydrogen bonds, and hydrates small or highly charged ions too weakly, so without outer waters a reaction that neutralises charge is often too favourable by many powers of ten.", "structures": "The learned potential OrbMol-v2, with a cheap continuum and corrections from DFT, searched the number of bound waters, the donors, the protons' places, the shape and the conformation. The lowest forms were then relaxed in B3LYP-D4 by PySCF, in C-PCM water with SMD's radii, with def2-SVP on H to F, def2-TZVP on heavier atoms (less the main groups' f functions), and diffuse functions on N, chalcogens and halogens. They were ranked by their free energy in ωB97M-V, the main method, less 8 kJ/mol for each bound water, which is our estimate of its gain from outer waters. The lowest was given outer waters, as were any close second and any likely form with one or two more bound waters, which may last only among outer ones. The lowest of those was then taken, by that method and the potential's vibrations, or by DFT's own where those were in doubt. It's used in every method. The model with no outer waters uses the form from which that cluster was begun, which needn't be its own lowest. Except under its clusters, a species is described below as it is with no outer waters.", "outer_waters": "The learned potential searched about 250 arrangements of the outer waters on that form, and B3LYP-D4 relaxed the whole of the likeliest cluster in which the solute keeps its protons and ligands. Its vibrations are from one-sided differences of DFT's forces, less the potential's estimate of their anharmonic error. A solute X has the chemical potential of X(H₂O)₁₂, less that of (H₂O)₁₂ at a twelfth of the liquid's concentration. One minimum so stands for the liquid's many arrangements. Bound waters may come off as it relaxes, which leaves more than 12 outer ones, and those further ones are subtracted at water's own chemical potential. The solute's conformation isn't searched again among the waters, so it may keep an inner hydrogen bond that they would really open. A free ligand, or an ion with only water's ligands, usually has the mean of two or three independent searches. Any CCSD(T) value with outer waters is ωB97M-V's, plus what CCSD(T) changes in the reaction without them, in which each proton is for this counted as H₃O⁺ less H₂O. There is none if a species has another form among the waters.", "free_energies": "All methods share the terms for nuclear motion: a rigid rotor with B3LYP-D4's unscaled harmonic vibrations, from differences of its forces, with Grimme's free-rotor entropy for modes under about 100 cm⁻¹. Small imaginary wavenumbers, which waters' nearly free turns often give, count as real. The terms include the spin's multiplicity and the symmetry number, which for a complex and its clusters is that of its donors on the nearest ideal polyhedron, halved if it's chiral and its ligand isn't. A linear complex has the whole molecule's, if that is larger. Other forms, conformers and orbital degeneracy aren't counted. Solutes are at 1 mol/L, and water is the pure liquid.", "energies": "Final energies are single points by PySCF, in the def2-TZVPD basis with density fitting, in SMD's continuum of water at 25 °C, with SMD18's radii for Br and I and at least 2 Å for each metal. Elements past Kr have def2's scalar-relativistic core potentials, and there is no other relativity, no spin–orbit coupling and no counterpoise correction. The second continuum is C-PCM, with 1.2 times the van der Waals radii (1.32 Å for H, and at least 2.4 Å for metals) and no surface tensions. The values in a vacuum are on the same structures. There most ions with two or more negative charges don't bind their last electrons, which only the basis holds in. Open shells are unrestricted. Several fillings of the centre's open shell were tried where its levels lie close.", "water": "With outer waters, a water molecule's chemical potential is the step from (H₂O)₁₂ to (H₂O)₁₃, by the means of about 16 searches of each. Without them, it's that of one molecule in the continuum, at 55.34 mol/L.", "protons": "With outer waters, the proton's chemical potential is calculated, as the step from (H₂O)₁₂ to H⁺(H₂O)₁₂. Without them it isn't calculated: its hydration free energy is −1112.5 kJ/mol, which Tissandier and colleagues derived from measurements (as given by Kelly, Cramer and Truhlar, J. Phys. Chem. B 111, 408).", "electrons": "The electron is at the standard hydrogen electrode, with H₂ gas at 1 bar calculated in the same method.", "properties": "Charges, spins and Wiberg's bond orders are of ωB97M-V's orbitals in SMD, in intrinsic atomic orbitals that are built on the free atoms' Hartree–Fock orbitals. The frontier levels are that calculation's too, where the lowest empty one is often a diffuse state, and the dipole is about the centre of mass.", "tests": "Of 464 species that were searched again with twice the starts, 13 came out over 14 kJ/mol lower with outer waters, which is 2.5 powers of ten in a constant, and 13 as much higher. The largest fall was 25 kJ/mol. Of 925 searches of outer waters on ions that had several, 1 ended over 25 kJ/mol above their middle one, or the lower of two. Such a stray is left out, but wouldn't be noticed in a complex with a ligand, which nearly always has only one. In 189 reactions with no outer waters, ωB97M-V/def2-QZVPPD was 2.9 kJ/mol from the main method on average (4.2% of their free energies' mean size). In 189 reactions with no outer waters, ωB97M-V by Psi4 was 0.9 kJ/mol from the main method on average (1.3% of their free energies' mean size).", "runs": "The runs below include those on rival forms, whose warnings needn't apply to the forms that are used."}, "results": [{"model": "with 12 outer waters", "equation": "[RuF(OH)(H₂O)₄]²⁺ + e⁻ ⇌ [RuF(OH)(H₂O)₄]⁺", "known_error": "Against 76 potentials that were measured, or follow from measured constants, ωB97M-V's values with 12 outer waters were 0.20 V off on average (34% of their mean size), with a mean error of +0.12. The other methods' average misses were: PBE0-D3(BJ) 0.19, r²SCAN-D4 0.31, CCSD(T) 0.08 (on 12). Between like-charged cases that differ only in the ion or the ligand, the 104 changes were off by 35% of their measured mean size, and 96% of the 83 of 0.2 V or more had the right sign. Within one oxidation state, the 46 changes were off by 14% of their measured mean size, and 100% of the 35 of 0.2 V or more had the right sign. The check of ωB97M-V, whose marks were 0.3 V, 50% and 85%, was passed. For the 13 with this case's charges, the mean error was +0.08, with a standard deviation of 0.17. Too few have this ion or this ligand to give an error for those.", "scatter": "Independent searches of one solute's outer waters scatter by about 6 kJ/mol, which here is a standard deviation of about 0.08 in the value.", "standard potential against the hydrogen electrode, in V": {"ωB97M-V": 1.22, "PBE0-D3(BJ)": 1.0, "r²SCAN-D4": 0.57}, "agreement": "The 3 methods agree in sign, and span 0.65, or 53% of ωB97M-V's value. They share the structures and the model of the water, whose errors aren't in that spread."}, {"model": "with no outer waters", "equation": "[RuF(OH)(H₂O)₄]²⁺ + e⁻ ⇌ [RuF(OH)(H₂O)₄]⁺", "known_error": "Against 76 potentials that were measured, or follow from measured constants, ωB97M-V's values with no outer waters were 0.47 V off on average (83% of their mean size), with a mean error of +0.43. The other methods' average misses were: PBE0-D3(BJ) 0.36, r²SCAN-D4 0.27, LC-ωPBE-D3(BJ) 0.44, CCSD(T) 0.29 (on 12). Between like-charged cases that differ only in the ion or the ligand, the 104 changes were off by 29% of their measured mean size, and 99% of the 83 of 0.2 V or more had the right sign. Within one oxidation state, the 46 changes were off by 18% of their measured mean size, and 100% of the 35 of 0.2 V or more had the right sign. The check of ωB97M-V, whose marks were 0.3 V, 50% and 85%, was missed. For the 13 with this case's charges, the mean error was +0.54, with a standard deviation of 0.17. Too few have this ion or this ligand to give an error for those.", "standard potential against the hydrogen electrode, in V": {"ωB97M-V": 1.78, "PBE0-D3(BJ)": 1.34, "r²SCAN-D4": 0.96, "LC-ωPBE-D3(BJ)": 1.5}, "agreement": "The 4 methods agree in sign, and span 0.82, or 46% of ωB97M-V's value. They share the structures and the model of the water, whose errors aren't in that spread.", "in_another_continuum": {"ωB97M-V in C-PCM": 2.33}}], "free_energy's_parts_kJ_per_mol, with H₂ as the reductant": {"ωB97M-V energy in a vacuum": 298.2, "ωB97M-V SMD solvation": 676.9, "the protons' cited hydration": -1112.5, "B3LYP-D4 nuclear motion, with spin and symmetry": -34.4, "total with no outer waters": -171.8, "ωB97M-V change to the model with outer waters": 53.9, "total with 12 outer waters": -118.0}, "species": [{"species": "[RuF(OH)(H₂O)₄]²⁺", "spin": "triplet", "spins_tried": ["triplet", "singlet"], "ωB97M-V_⟨S²⟩": 2.008, "coordination_number": 6, "shape": "octahedral", "opposite_each_other": ["F and OH", "H₂O and H₂O", "H₂O and H₂O"], "bonds_to_the_centre": [{"donor": "F", "B3LYP-D4_lengths_Å": [1.903], "ωB97M-V_bond_orders": [0.57]}, {"donor": "OH", "B3LYP-D4_lengths_Å": [1.858], "ωB97M-V_bond_orders": [0.94]}, {"donor": "H₂O", "B3LYP-D4_lengths_Å": [2.034, 2.034, 2.052, 2.053], "ωB97M-V_bond_orders": [0.4, 0.4, 0.38, 0.38]}], "ωB97M-V_charges_e": {"Ru": 1.76, "F": -0.58, "H₂O, on average": 0.28, "OH": -0.29}, "ωB97M-V_spin_on_the_centre": 1.56, "most_positive_proton": {"on": "O", "ωB97M-V_charge_e": 0.463, "B3LYP-D4_bond_length_Å": 0.976}, "ωB97M-V_levels_eV": {"highest filled": -11.179, "lowest empty": -2.387}, "ωB97M-V_dipole_D": 10.32, "ωB97M-V_SMD_solvation_energy_kJ_per_mol": -1095.6, "B3LYP-D4_zero_point_energy_kJ_per_mol": 319.7, "symmetry_number": 4, "searched": {"relaxations by the learned potential": 264, "constitutions ranked by DFT": 19, "forms that DFT began to relax": 12}, "other_forms": [{"form": "[RuF(OH)(H₂O)₄]²⁺", "spin": "singlet", "shape": "octahedral", "donors": {"F": 1, "H₂O": 4, "OH": 1}, "free_energy_above_it_with_no_outer_waters_kJ_per_mol": {"ωB97M-V": 29.7, "PBE0-D3(BJ)": 42.9, "r²SCAN-D4": 46.1, "LC-ωPBE-D3(BJ)": 44.4}}], "B3LYP-D4_harmonic_wavenumbers_cm⁻¹": "132 162 179 190 204 214 225 236 244 248 270 309 311 329 438 446 451 455 562 572 609 633 667 677 830 833 954 981 1023 1613 1651 1672 1705 3671 3678 3682 3687 3699 3748 3751 3754 3759", "B3LYP-D4_atoms_Å": "Ru 0.000 0.000 0.000; F -1.611 0.252 -0.980; O -0.058 -1.987 -0.433; O -0.002 1.997 0.389; O 1.574 -0.246 0.956; O -1.170 -0.321 1.656; O 1.003 0.352 -1.755; H 1.551 1.159 -1.771; H -0.176 -2.598 0.319; H 0.758 2.510 0.053; H 0.667 -2.337 -0.984; H -1.120 -1.217 2.040; H -1.039 0.305 2.394; H -0.147 2.267 1.316; H 1.572 -0.377 -2.067; H 1.980 0.534 1.380", "its_clusters_with_outer_waters": [{"hydrogen_bonds_given_to_the_outer_waters": 9, "hydrogen_bonds_taken_from_them": 1, "ωB97M-V_charge_on_them_e": 0.75, "B3LYP-D4_bonds_to_the_centre_Å": {"F": [1.919], "OH": [1.862], "H₂O": [2.03, 2.044, 2.046, 2.056]}, "ωB97M-V_chemical_potential_less_that_with_no_outer_waters_kJ_per_mol": -95.7}], "the_first_cluster's_B3LYP-D4_atoms_Å": "Ru 0.000 0.000 0.000; F -0.782 0.541 -1.667; O 0.136 -1.905 -0.730; O -0.199 1.934 0.670; O 0.793 -0.477 1.616; O -1.858 -0.418 0.704; O 1.864 0.392 -0.747; H 2.293 1.145 -0.245; H -0.396 -2.532 -0.159; H 0.698 2.333 0.845; H 1.096 -2.199 -0.768; H -1.926 -1.394 0.946; H -2.090 0.165 1.487; H -0.748 1.948 1.502; H 2.436 -0.425 -0.721; H 0.270 -0.440 2.470; O 2.284 -2.731 2.032; H 3.022 -2.577 2.667; H 1.846 -1.856 1.908; O -1.551 -2.982 1.003; H -2.241 -3.666 0.813; H -1.114 -3.219 1.857; O -3.921 2.830 3.661; H -4.531 2.357 4.249; H -3.606 3.580 4.190; O 4.379 -2.445 3.810; H 4.140 -1.977 4.626; H 5.128 -1.942 3.453; O -1.891 1.332 2.650; H -2.626 1.853 3.061; H -1.496 0.764 3.342; O 3.175 4.731 -0.650; H 3.162 5.543 -0.119; H 4.083 4.675 -0.988; O 4.334 -3.513 -2.363; H 5.285 -3.393 -2.205; H 4.202 -4.474 -2.324; O 2.746 -2.127 -0.641; H 3.341 -2.650 -1.234; H 2.840 -2.479 0.273; O -0.450 -0.675 3.967; H -0.419 -1.661 3.895; H 0.158 -0.449 4.688; O 2.396 2.532 0.702; H 2.718 3.353 0.242; H 2.914 2.452 1.519; O -3.486 -4.794 0.372; H -3.145 -5.680 0.174; H -4.141 -4.937 1.074; O -0.106 -3.316 3.298; H 0.812 -3.272 2.931; H -0.135 -4.096 3.873"}, {"species": "[RuF(OH)(H₂O)₄]⁺", "spin": "doublet", "spins_tried": ["doublet"], "ωB97M-V_⟨S²⟩": 0.752, "coordination_number": 6, "shape": "octahedral", "opposite_each_other": ["F and H₂O", "H₂O and H₂O", "H₂O and OH"], "bonds_to_the_centre": [{"donor": "F", "B3LYP-D4_lengths_Å": [1.957], "ωB97M-V_bond_orders": [0.49]}, {"donor": "OH", "B3LYP-D4_lengths_Å": [1.926], "ωB97M-V_bond_orders": [0.74]}, {"donor": "H₂O", "B3LYP-D4_lengths_Å": [2.1, 2.102, 2.111, 2.142], "ωB97M-V_bond_orders": [0.31, 0.32, 0.31, 0.26]}], "ωB97M-V_charges_e": {"Ru": 1.39, "F": -0.67, "H₂O, on average": 0.19, "OH": -0.49}, "ωB97M-V_spin_on_the_centre": 0.86, "most_positive_proton": {"on": "O", "ωB97M-V_charge_e": 0.446, "B3LYP-D4_bond_length_Å": 0.973}, "ωB97M-V_levels_eV": {"highest filled": -9.278, "lowest empty": -0.29}, "ωB97M-V_dipole_D": 12.35, "ωB97M-V_SMD_solvation_energy_kJ_per_mol": -418.7, "B3LYP-D4_zero_point_energy_kJ_per_mol": 309.1, "symmetry_number": 1, "searched": {"relaxations by the learned potential": 396, "constitutions ranked by DFT": 9, "forms that DFT began to relax": 12}, "B3LYP-D4_harmonic_wavenumbers_cm⁻¹": "103 123 135 142 154 163 179 182 197 209 219 224 263 350 359 394 410 420 467 506 536 594 612 620 693 737 758 764 1016 1593 1594 1595 1597 3707 3714 3717 3735 3743 3778 3783 3788 3809", "B3LYP-D4_atoms_Å": "Ru 0.000 0.000 0.000; F 0.553 0.266 -1.859; O -1.197 1.735 -0.098; O -0.732 -0.406 1.926; O 1.171 -1.746 0.029; O -1.643 -1.156 -0.742; O 1.420 1.088 0.713; H 2.248 0.584 0.784; H -1.595 -2.115 -0.591; H 1.679 -1.850 -0.795; H -1.905 1.768 0.569; H -0.113 -0.858 2.527; H -1.069 0.364 2.416; H -0.676 2.546 0.041; H 1.830 -1.771 0.745; H -2.531 -0.880 -0.460", "its_clusters_with_outer_waters": [{"hydrogen_bonds_given_to_the_outer_waters": 9, "hydrogen_bonds_taken_from_them": 4, "ωB97M-V_charge_on_them_e": 0.42, "B3LYP-D4_bonds_to_the_centre_Å": {"F": [1.992], "OH": [1.974], "H₂O": [2.074, 2.094, 2.108, 2.115]}, "ωB97M-V_chemical_potential_less_that_with_no_outer_waters_kJ_per_mol": -48.9}], "the_first_cluster's_B3LYP-D4_atoms_Å": "Ru 0.000 0.000 0.000; F 0.198 -0.226 -1.969; O -1.546 1.400 -0.352; O -0.287 0.115 2.050; O 1.554 -1.394 0.297; O -1.454 -1.507 -0.024; O 1.318 1.469 0.063; H 2.203 1.170 -0.215; H -1.239 -2.362 0.457; H 2.362 -1.064 -0.181; H -2.391 1.094 0.062; H 0.451 0.623 2.494; H -1.160 0.445 2.423; H -1.308 2.277 0.033; H 1.841 -1.424 1.252; H -2.320 -1.175 0.311; O -3.533 0.035 0.851; H -4.492 0.048 0.718; H -3.364 0.274 1.797; O -0.925 -3.717 1.333; H -0.652 -3.308 2.193; H -0.135 -4.171 1.003; O 0.228 3.770 3.286; H 0.613 4.621 3.543; H 0.080 3.825 2.306; O 3.580 -0.143 -0.941; H 3.329 -0.148 -1.900; H 4.501 -0.440 -0.894; O 1.818 1.525 2.800; H 1.838 1.655 1.822; H 1.394 2.345 3.140; O -0.173 3.570 0.604; H 0.552 2.941 0.335; H -0.093 4.342 0.024; O -0.217 -2.239 3.505; H -0.266 -1.429 2.950; H -0.899 -2.081 4.193; O -2.301 -1.335 5.178; H -3.084 -1.896 5.293; H -2.067 -1.049 6.076; O -2.231 3.149 4.341; H -1.355 3.439 3.982; H -2.864 3.816 4.035; O -2.548 0.692 3.259; H -2.504 1.593 3.673; H -2.524 0.035 3.992; O 2.417 -0.180 -3.381; H 2.453 0.661 -3.861; H 1.546 -0.173 -2.908; O 2.446 -1.360 2.868; H 1.693 -1.748 3.355; H 2.379 -0.403 3.043"}], "run_times": ["a search by a learned potential (OrbMol-v2, with a cheap continuum), with single points and forces by B3LYP-D4 in C-PCM water in PySCF, 4 runs (16 to 19 atoms): 164 to 390 s each on 8 vCPUs (AMD EPYC, Intel Xeon).", "relaxation of the likeliest forms by B3LYP-D4 in C-PCM water, in PySCF, 5 runs (16 to 19 atoms): 106 to 632 s each on 8 vCPUs (AMD EPYC, Intel Xeon).", "a search by a learned potential (OrbMol-v2, with a cheap continuum), with single points by B3LYP-D4 in C-PCM water in PySCF, 2 runs (3 to 16 atoms): 18 to 137 s each on 8 vCPUs (AMD EPYC).", "relaxation of the likeliest forms by B3LYP-D4 in C-PCM water, in PySCF (3 atoms): 17 s on 4 vCPUs (AMD EPYC).", "vibrations by B3LYP-D4 in C-PCM water, in PySCF, 2 runs (2 to 3 atoms): 5 to 7 s each on 4 vCPUs (AMD EPYC).", "def2-TZVPD single points in PySCF, in four functionals in SMD water, and in ωB97M-V also in C-PCM and a vacuum, 9 runs (2 to 19 atoms): 5 to 641 s each on 4 vCPUs (AMD EPYC, Intel Xeon).", "vibrations by B3LYP-D4 in C-PCM water, in PySCF, 3 runs (16 atoms): 229 to 300 s each on 16 vCPUs (AMD EPYC).", "a search of outer waters by a learned potential (OrbMol-v2, with a cheap continuum), 2 runs (52 atoms): 452 to 607 s each on 32 vCPUs (Intel Xeon).", "relaxation with outer waters by B3LYP-D4 in C-PCM water, in PySCF, 2 runs (52 atoms): 639 to 1,131 s each on 16 vCPUs (AMD EPYC).", "vibrations with outer waters by B3LYP-D4 in C-PCM water, in PySCF, 6 runs (52 atoms): 1,421 to 2,060 s each on 32 vCPUs (AMD EPYC, Intel Xeon).", "def2-TZVPD single points in PySCF, in three functionals in SMD water, 2 runs (52 atoms): 1,346 to 1,606 s each on 16 vCPUs (AMD EPYC).", "relaxation by B3LYP-D4 in C-PCM water, in PySCF (2 atoms): 17 s on 4 vCPUs (AMD EPYC)."]}